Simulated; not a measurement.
{"formula": "Mn3FeSi4", "space_group": "R3", "property": "surface energy and work function", "of": {"face": "(1 1 -2 0)", "terminations": ["Si, with MnSi at 0.61 Å beneath it as cut", "Si, with FeSi at 0.60 Å beneath it as cut"]}, "method": {"name": "r²SCAN on a slab", "program": "dft", "known_error": "In our r²SCAN tests on four faces of Fe and Ni, work functions were 0.25 to 1.0 eV too low, and Fe's mean surface energy matched measurement; other magnets' are untested."}, "notes": ["Those differ slightly, which adds to the error of any difference between the runs, and can by itself fail a check.", "The slab was started in the crystal's magnetic order, and no other was tried at the face.", "The surface stress is rough: in our test on one face of a metal, it went from 0.8 to 1.9 N/m with the mesh and the thickness.", "The moments are sizes, for each element's outermost atoms, however deep those lie. Each is within a sphere whose radius is about 0.4 of its atom's shortest bond, so a change in that bond at the face changes the value by that alone.", "The cut breaks 27.7 Mn–Si (2.32 to 2.52 Å), 6.9 Fe–Si (2.39 to 2.51 Å), 6.9 Mn–Fe (2.77 to 2.81 Å) and 6.9 Mn–Mn (2.76 Å) bonds per nm², for the two new faces together.", "The slab's two sides differ, so its energy and stress are their means, and any pair of numbers is in the order of the terminations.", "The slab is bare and stoichiometric. A learned potential (PET-OMat) chose its cut and starting positions, from which r²SCAN relaxed it, with its middle held. A reconstruction may have been missed, and no other thickness was tried.", "The remaining notes are on the crystal's structure and ground state.", "r²SCAN puts the magnetic metals Cr, Fe and Co too low in energy beside many of their compounds, so one that has been made can seem unstable, most of all where that element is among its competing phases.", "r²SCAN can give a metal moments that are too large, or that the real one lacks, and can choose the wrong order."], "values": {"mean_surface_energy_J_per_m2": 1.78, "work_function_eV": [4.87, 4.94], "mean_tensile_surface_stress_averaged_over_directions_N_per_m": 1.2, "outer_atoms_move_out_from_slab_middle_A": [{"Si": 0.08}, {"Si": 0.13}], "moment_within_spheres_of_topmost_atoms_μB": [{"Mn": 2.78, "Fe": 1.49}, {"Mn": 2.93, "Fe": 2.34}], "their_moment_within_spheres_in_the_crystal_μB": [{"Mn": 2.11, "Fe": 1.57}, {"Mn": 2.11, "Fe": 1.57}]}, "structure": {"cell": {"a": 6.421, "c": 7.794}, "sites": [["Mn", "9b", 0.0199, 0.7624, 0], ["Fe", "3a", 0, 0, 0.5158], ["Si", "3a", 0, 0, 0.2274], ["Si", "9b", 0.106, 0.3984, 0.4295]], "relaxed_in": "r²SCAN", "starting_structure": "a calculated one from the Open Quantum Materials Database", "slab": {"atoms": 32, "thickness_A": 12.8, "surface_cell": {"a": 4.53, "b": 6.38, "gamma": 90.5}}}, "ground_state": {"method": "r²SCAN", "program": "dft", "energy_above_hull_meV_per_atom": 21, "magnetic_order": "ferromagnetic"}, "notes_on_the_results": {"notes": ["Another cut of this face gives 1.87 J/m², as the mean of its two sides."]}, "run_times": {"this_property": ["The learned potential PET-OMat, first guess at the structure, which DFT may not use (8 atoms): 11 s on 4 vCPUs (AMD EPYC).", "The learned potential PET-OMat, screening and relaxations of candidate slabs, 3 runs (at most 96 atoms): from 58 s (1 face) to 2.6 min (12 faces) on 16 vCPUs, summing to 5.4 min.", "r²SCAN relaxation in a fixed cell (24 atoms, 64 k-points, spin-polarised, cell with vacuum, 6 steps): 8 s on one H100 GPU.", "r²SCAN relaxation in a fixed cell, 2 runs (spin-polarised, cell with vacuum, 6 steps): 84 s (24 atoms, 64 k-points) and 3.7 min (32 atoms, 48 k-points) on 16 vCPUs (AMD EPYC).", "r²SCAN single point, 2 runs (24 atoms, 144 k-points, spin-polarised, cell with vacuum): 21 to 22 s each on one H100 GPU.", "r²SCAN single point (32 atoms, 108 k-points, spin-polarised, cell with vacuum): 6.2 min on 16 vCPUs (AMD EPYC).", "r²SCAN single point (8 atoms, 2,160 k-points, spin-polarised): 6 s on one H100 GPU.", "r²SCAN single point, 2 runs (8 atoms, 2,268 k-points, spin-polarised): 69 s to 1.7 min each on 16 vCPUs (AMD EPYC).", "r²SCAN relaxation in a fixed cell, 3 runs (spin-polarised, cell with vacuum, 7 steps): from 3.2 min (32 atoms, 48 k-points) to 5.3 min (64 atoms, 25 k-points) on 16 vCPUs (AMD EPYC), summing to 13 min.", "r²SCAN single point, 5 runs (spin-polarised): from 2.4 min (16 atoms, 1,260 k-points) to 6.6 min (64 atoms, 60 k-points, cell with vacuum) on 16 vCPUs (AMD EPYC), summing to 20 min.", "Together these used 14 vCPU-hours and 57 s of an H100.", "These runs were for 6 cuts of its faces together."]}}